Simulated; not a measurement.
{"formula": "YAgHfS4", "space_group": "Imma", "property": "dielectric response", "method": {"name": "r²SCAN perturbation theory, at 0 K", "program": "dft", "known_error": "In our tests against measurements, in r²SCAN, electronic permittivities over 5, in transition metals' compounds, were typically 16% too high (12 crystals), and static ones under 20 in those compounds were 13% off (10, mostly measured at room temperature)."}, "notes": ["In our tests on crystals that have gaps under 1.5 eV and no Pb or Bi, the electronic permittivity was up to 40% off.", "The indices and the reflectance, at normal incidence, hold well below the gap and above the vibrations, and the polarisability is by Clausius and Mossotti's relation. A single permittivity is a mean over directions, and the single index and the reflectance follow from the mean electronic permittivity. The principal indices are listed lowest first, and the birefringence is their spread.", "Tensors have x along a and y in the plane of a and b, and a Born tensor is that of the atom at its site's listed position, with a row for each direction of the field. An element's sites are numbered in the structure's order.", "The listed frequencies are harmonic, at Γ and transverse, with each degenerate set given once. Stability away from Γ wasn't calculated.", "The values leave out spin–orbit coupling.", "The remaining notes are on the crystal's structure and ground state.", "r²SCAN puts Cu's and Ag's filled d levels too high, so such a compound's gap is typically 0.6 to 1.1 eV too narrow, and can close."], "caution": "Some of these results are doubtful; see the notes after them.", "values": {"static_permittivity": 18.3, "electronic_permittivity": 6.88, "ionic_permittivity": 11.4, "refractive_index": 2.62, "principal_refractive_indices": [2.574, 2.634, 2.659], "birefringence": 0.085, "reflectance_below_the_gap": 0.201, "electronic_polarisability_Å3_per_formula_unit": 25.9, "static_permittivity_tensor": [[24.8, 0, 0], [0, 13.7, 0], [0, 0, 16.3]], "electronic_permittivity_tensor": [[7.07, 0, 0], [0, 6.62, 0], [0, 0, 6.94]], "born_charges_e": [{"site": "Ag", "mean": 1.15, "tensor": [[1.02, 0, 0], [0, 1.29, 0], [0, 0, 1.14]]}, {"site": "Y", "mean": 3.74, "tensor": [[3.26, 0, 0], [0, 4.29, 1.52], [0, 1.86, 3.66]]}, {"site": "Hf", "mean": 5.19, "tensor": [[6.55, 0, 0.73], [0, 3.68, 0], [0.46, 0, 5.35]]}, {"site": "S1", "mean": -2.57, "tensor": [[-3.32, 0, 0], [0, -2.44, -0.33], [0, -0.1, -1.95]]}, {"site": "S2", "mean": -2.47, "tensor": [[-2.1, 0, -0.2], [0, -2.2, 0], [-0.47, 0, -3.13]]}], "infrared_active_frequencies_cm-1": [58, 58, 67, 69, 72, 100, 132, 146, 155, 179, 197, 205, 208, 215, 225, 259, 289, 297, 302, 334], "permittivity_that_each_adds": [0.25, 0.02, 0.52, 0.13, 0.0, 0.03, 3.21, 0.65, 0.2, 1.55, 1.25, 1.44, 0.99, 0.23, 0.4, 0.04, 0.17, 0.14, 0.16, 0.02], "other_optical_frequencies_cm-1": [48, 70, 76, 76, 88, 209, 211, 220, 226, 229, 234, 255, 261, 269, 278, 295, 308, 328, 349], "highest_polar_longitudinal_frequency_cm-1": 341}, "structure": {"cell": {"a": 7.56, "b": 7.89, "c": 11.002}, "sites": [["Ag", "4e", 0, 0.25, 0.6291], ["Y", "4a", 0, 0, 0], ["Hf", "4c", 0.25, 0.25, 0.25], ["S", "8h", 0, 0.0276, 0.249], ["S", "8i", 0.2439, 0.25, 0.0198]], "relaxed_in": "r²SCAN", "starting_structure": "a calculated one from the Alexandria database"}, "ground_state": {"method": "r²SCAN", "program": "dft", "energy_above_hull_meV_per_atom": 0, "magnetic_order": "none"}, "notes_on_the_results": {"notes": ["The k-mesh may be coarse for the vibrations. It wasn't refined further, since a small error in their forces would change the static permittivity by under 4%.", "The least direct gap is only 1.08 eV in r²SCAN, whose gaps are usually too narrow, so the electronic permittivity and the figures that grow with it may be too large. In our tests r²SCAN's ε∞ was 7% above measurement in GaAs, but 29% in Cu₂O, whose band edge has d states.", "Of the 11.4 that the ions add to the mean permittivity, 3.21 comes from the vibration at 132 cm⁻¹ (kinetic energy 38% Hf, 37% S and 18% Ag), 1.55 from that at 179 cm⁻¹ (63% S, 19% Y and 16% Hf) and 1.44 from that at 205 cm⁻¹ (74% S, 15% Y and 11% Hf). The lowest vibration that adds 0.1 or more is at 58 cm⁻¹ (63% Hf, 23% Y and 13% S), and adds 0.25. The polar vibrations' mean frequency, weighted by what each adds and taken over inverse squares, is 137 cm⁻¹.", "The lowest optical vibration's kinetic energy is 57% Hf, 26% Y and 17% S, and the highest one's 100% S.", "The structure's symmetry forbids piezoelectricity."]}, "run_times": {"this_property": ["r²SCAN DFPT Γ-point phonons, permittivity and Born charges with their ground state (14 atoms, 72 k-points, further k-points of its own for the field's response): 2.5 min on 16 vCPUs (AMD EPYC)."]}}